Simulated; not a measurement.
{"formula": "LaNiGa6", "space_group": "P4/mmm", "property": "optical response and colour of a metal", "method": {"name": "r²SCAN", "program": "dft", "known_error": "In our tests on 21 metals, its reflectance near 633 nm missed the measured one by 4 percentage points in the median, but by 19 to 28 in copper, TiN and AuAl₂, and in an earlier test by 38 in VN."}, "notes": ["The spectrum is that of independent particles, without local fields or spin–orbit coupling. The free electrons' damping isn't calculated, but taken as 0.1 eV. The transitions between bands are smeared by 0.1 eV, and their lifetimes, which would smooth peaks and dips, are left out.", "A reflectance is a flat surface's at normal incidence, and the colour is that of its mirror reflection in daylight. They and ε are means over polarisations. The film is free-standing and has that mean ε, and the sunlight is AM1.5G. The sphere is far smaller than the wavelength, and a value for a range is a mean over photon energy. The dip is the lowest clear local minimum from 390 to 750 nm, and its place is only rough.", "r²SCAN misplaces the f levels of La, so the transitions from or to them are unreliable.", "The lowest plasmon is taken as the first energy at which ε₁ rises through zero with an ε₂ under 2, or under 5 if that zero is sharp. The strongest peak of energy loss can lie far higher. Over 8 eV ε₁ often grazes zero, so the plasmon can be many eV wide, and another zero could have counted. Its energy hasn't been tested against measurement."], "values": {"unscreened_plasma_energy_of_free_electrons_eV": 4.89, "least_unscreened_plasma_energy_over_polarisations_eV": 3.63, "polarisation_of_plasmon_and_onset": "across c", "lowest_plasmon_eV": 14.35, "interband_onset_eV": null, "reflectance_percent": {"450 nm": 56, "550 nm": 56, "633 nm": 55, "650 nm": 54}, "permittivity_at_633_nm": {"ε1": 3.6, "ε2": 25}, "dip_in_reflectance": {"wavelength_nm": 670, "reflectance_percent": 54}, "interband_ε2": {"0.5 eV": 72, "0.75 eV": 47, "1 eV": 30, "1.25 eV": 27, "1.5 eV": 25, "2 eV": 25, "3 eV": 24, "5 eV": 8.1}, "colour_CIELAB": {"L*": 80, "a*": 0, "b*": 0, "C*": 0}, "sunlight_absorbed_by_an_opaque_piece_percent": 38, "daylight_through_a_10_nm_film_percent": 18, "width_of_hyperbolic_range_eV": 0.0, "absorption_of_a_small_sphere_in_water_um2_per_um3": {"400 to 700 nm": 11, "700 to 1350 nm": 5.1}, "mean_interband_ε2_from_800_to_2500_nm": 37}, "structure": {"cell": {"a": 4.27, "c": 7.884}, "sites": [["La", "1a", 0, 0, 0], ["Ni", "1b", 0, 0, 0.5], ["Ga", "2h", 0.5, 0.5, 0.1535], ["Ga", "4i", 0, 0.5, 0.3377]], "relaxed_in": "r²SCAN", "starting_structure": "a calculated one from the Alexandria database"}, "ground_state": {"method": "r²SCAN", "program": "dft", "energy_above_hull_meV_per_atom": 0, "magnetic_order": "none"}, "notes_on_the_results": {"notes": ["The free electrons' plasma energy is 4.89 eV (5.4 across c and 3.6 along c). The plasmon is given for light polarised across c, where the crystal conducts best. That polarisation's ε₁ first rises through zero at 1.73 eV, but with an ε₂ of 20 that is too damped to count as a plasmon. The lowest zero that is sharp, or has little loss, is the plasmon at 14.35 eV.", "For light polarised across c, the ε₂ of the transitions between bands is already over 1 at 0.3 eV, the lowest energy that is looked at, so no onset is given. A clear window, in which it stays under 1 just above the plasmon, is looked for only where the plasmon lies under 5 eV.", "The absorption of a small sphere of it in water has no strong, clear peak between 0.5 and 5 eV, but rises to 65 μm² per μm³ by 5 eV. The sphere's plasmon needs ε₁ near −3.5 and a small ε₂.", "From 1.02 eV to 1.73 eV, ε₁ is negative for one polarisation and positive for another, and that is the widest of several such stretches. But to count as hyperbolic it has to be larger in size than ε₂ in both, and no such range is 0.05 eV wide. Within that stretch it comes nearest at 1.28 eV, where ε is −11 + 27i across c and 11 + 29i along c."]}, "run_times": {"this_property": ["r²SCAN single point with independent-particle optics (8 atoms, 392 k-points, 60 empty bands): 16 min on 4 vCPUs (AMD EPYC)."]}}